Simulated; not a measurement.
{"property": "capture of carriers at a defect's level", "host": "β-Si₃N₄", "formula": "Si3N4", "space_group": "P6_3/m", "defect": "Hf on a site of Si next to a vacancy of Si", "symbol": "Hf_Si–v_Si", "level": "(0/-1)", "series": ["Capture at the levels of Hf_Si–v_Si in β-Si₃N₄", "Capture at the (0/-1) level of Hf_Si in β-Si₃N₄, alone and with a neighbouring defect", "Capture at the (0/-1) level of v_Si in β-Si₃N₄, alone and with a neighbouring defect"], "method": "Every value is calculated by DFT, and not measured, in our plane-wave PAW DFT code. Each is under its method's name: the screened hybrid HSE06; DD-r²SCAN, which is r²SCAN with a share of 1/ε∞ = 0.248 of unscreened exact exchange; the middle-range hybrid HISS; or plain r²SCAN, whose gap is too narrow. The cell has 168 sites, on r²SCAN's lattice, with one mean-value k-point and smooth cutoffs centred on 480 eV (HSE06 and HISS) and 510 eV (DD-r²SCAN and r²SCAN). Each charge's start came from a search of many sites, shapes and spins in r²SCAN and HSE06, on an earlier build. HSE06 relaxed those starts. To find two states that a downhill path joins, one charge's structure is then given the other charge and relaxed. Each method relaxed both states at those spins, and followed each along the line through the minima, with closed shells kept unpolarised. Lower electronic states were searched for at both minima's structures, and not at the other points. The points take a looser SCF tolerance than the default, which moved a test's energy by under 0.2 meV. Where the carrier leaves its orbital on the defect, the difference of the two curves is extended as a straight line. Levels have Kumagai and Oba's correction (Phys. Rev. B 89, 195205), and count from that method's own band edges. The ions beyond the cell are added, as a second vibration that a point charge displaces, to the relaxation energies, Huang–Rhys factors, light, barriers and cross-sections. Cross-sections follow Alkauskas, Yan and Van de Walle (Phys. Rev. B 90, 075202), on each method's anharmonic curves. All take HSE06's electron–phonon coupling with the bands within 26 meV of the edge, uncorrected for the cell's charge, and a point charge's Sommerfeld factor at HSE06's harmonic mean mass. That analysis is by our own code. There is no spin–orbit coupling, dispersion term, vibrational entropy or narrowing of the gap by vibrations.", "lab_check": {"result": "This kind missed most of the marks that were set before it was compared with measurements. Only its levels passed. The figures are HSE06's, mostly for Si, Ge and GaN, and no gate oxide or silicon nitride was checked.", "levels": "Passed in HSE06 and DD-r²SCAN, and missed in the other two. 55 of 57 were found, and missed by 0.13 eV on average (10% of the gap), and by up to 0.67. DD-r²SCAN's missed by 0.13, HISS's by 0.18 and r²SCAN's by 0.28. Differences within a host missed by 0.14 eV, which is 90% of their mean size, though those over 0.2 eV had the right sign in 93% of pairs. The only three in oxides (Ga₂O₃ and ZnO) were all about 0.4 eV too shallow (34 to 71% of their depth). HSE06's gaps of GaN and AlN are 8% too narrow, and the other hybrids' 5 to 16% too wide. Oxides' gaps may be further off.", "relaxation_energies": "Missed. 20 were too large by 0.17 eV on average (53% of the measured mean), as an offset and not a factor, and the other hybrids' were larger still. In GaN about 0.07 eV of that comes from how the measured ones are defined. Changes within a host were good to 28%, and those over 0.1 eV had the right sign in 96% of pairs. Ten phonon energies were 37% too low, largely as they leave out the ions beyond the cell.", "light": "Missed. All 16 energies were too low, by 0.45 eV on average (17%; DD-r²SCAN's missed by 12% and HISS's by 11%) and by up to 1.3 in ZnO, though changes over 0.2 eV within a host all had the right sign. Ten widths in GaN were within 11% on average, but their order was unreliable.", "cross_sections": "Missed badly. 30 of 44 got a value. The 16 that release under three times their relaxation energy were off by a median factor of 10, and by up to 10⁵. The other 14 were off by a median factor of about 6,000, and by up to 10¹⁰ or more, nearly all too low, as were all 7 at attractive centres.", "barriers": "Missed. The cross-sections' own had a value for only 11, which missed by 0.02 eV on average, or as much as their size. Of the 16 classical barriers on the curves, 8 were under 0.1 eV, and the rest were 0.12 to 2.3 eV. So a high barrier or a small cross-section here doesn't show that the real capture is slow."}, "known_error": "A random sample, of 69 levels of 25 defects, was repeated in HSE06 in a cell about twice as large, at one k-point. In gaps over 2 eV the levels moved by 0.3% of the gap on average, the relaxation energies by 1.5% of their mean and the barriers by 5% of theirs. In narrower gaps those were 1.3%, 7% and 27%, the last mostly in a few cases. Cross-sections typically moved under twofold, but at worst by over 10⁵ (in Ge). By the later, fuller set of those repeats, about one in nine distances between the minima, and one in seven Huang–Rhys factors, moved by 10% or more. Searching 26 crossings in all coordinates changed their barriers by about 20% of their mean, and lowered 5 by over 0.1 eV. In a small cell, VASP's HSE06 repeated 172 sums of the two relaxation energies to 0.3% of their mean in the wider gaps, and to 0.5% in the narrower. In one more it ended in another electronic state, and was 55% higher. A barrier that rests on an extended curve is rough. Searching 61 defects again, with three times the random moves, found a lower state at 7 of their 183 stable charges (4%).", "definitions": "Q is the mass-weighted distance along the straight line from the higher charge's minimum (x = 0) to the lower's (x = 1). A charge's relaxation energy is its energy at the other's structure above its own minimum. Its phonon energy is from the cell's curvature along Q about that minimum, and its Huang–Rhys factor counts the phonons in its relaxation. A barrier on the curves is the least classical energy at which the two states meet, with the carrier at its band's edge. Tunnelling or a crossing off the line can make a real activation energy far lower, and a repulsive centre's field adds to it. Marcus's is (released − λ)²/4λ, for the mean relaxation energy λ, where the two are within twofold. A capture is inverted if it releases more than the final charge's relaxation energy. Light's energies are vertical ones, between the level and that band's edge. They're given where they lie in the gap and both charges keep the carrier on the defect, and don't show that it glows. A width is at half height, for a Gaussian. It takes one vibration along the line for all those in the cell, and so is narrower than they would give wherever soft and stiff ones both take part. A cross-section is for direct capture by many phonons alone, into one final structure, and is the coefficient over √(3kT/m), with the density-of-states mass. It leaves out capture through excited or hydrogen-like states, other vibrations, Auger capture and light, so a real one can be far larger. The carrier is taken to be in its band, though many oxides trap holes by themselves. A host's atom between the sites, with an empty site beside it, has sometimes just swung aside by about 1 Å, with its bonds whole. A small v is a vacancy.", "notes_with_values_in_HSE06_unless_they_name_another_method": ["Some of these results are doubtful; see the notes after them."], "band_gap_eV": {"HSE06": 5.77, "DD-r²SCAN": 6.95, "HISS": 6.62, "r²SCAN": 4.99}, "level_above_valence_band_eV": {"HSE06": 1.49, "DD-r²SCAN": 2.13, "HISS": 2.04, "r²SCAN": 0.93}, "distance_between_the_minima_u½Å": {"HSE06": 1.37, "DD-r²SCAN": 1.33, "HISS": 1.33, "r²SCAN": 1.28}, "longest_move_of_an_atom_Å": {"HSE06": 0.11, "DD-r²SCAN": 0.11, "HISS": 0.12, "r²SCAN": 0.1}, "part_of_each_relaxation_energy_from_ions_beyond_the_cell_eV": 0.21, "states": [{"charge": 0, "net_spin_μB": 2, "structure_in_HSE06": "One N lies between the sites, with 1 N at 1.36 Å, 1 Si at 1.86 Å and 1 Hf at 2.22 Å. One Hf lies 0.71 Å from a 4-fold site of Si, with 6 N at 1.98 to 2.95 Å. A 4-fold site of Si is empty, 1.48 Å from the N and 2.37 Å from the Hf. A 3-fold site of N is empty, 1.15 Å from the N and 1.28 Å from the Hf. The two empty sites are 1.73 Å apart. Those two atoms are 2.22 Å apart.", "relaxation_energy_eV": {"HSE06": 0.82, "DD-r²SCAN": 0.92, "HISS": 0.97, "r²SCAN": 0.62}, "phonon_energy_meV": {"HSE06": 52, "DD-r²SCAN": 57, "HISS": 59, "r²SCAN": 49}, "Huang_Rhys_factor": {"HSE06": 13.0, "DD-r²SCAN": 14.0, "HISS": 15.0, "r²SCAN": 10.0}}, {"charge": -1, "net_spin_μB": 1, "structure_in_HSE06": "One N lies between the sites, with 1 N at 1.36 Å, 1 Si at 1.86 Å and 1 Hf at 2.22 Å. One Hf lies 0.75 Å from a 4-fold site of Si, with 6 N at 1.98 to 2.89 Å. A 4-fold site of Si is empty, 1.47 Å from the N and 2.33 Å from the Hf. A 3-fold site of N is empty, 1.16 Å from the N and 1.26 Å from the Hf. The two empty sites are 1.73 Å apart. Those two atoms are 2.22 Å apart.", "relaxation_energy_eV": {"HSE06": 0.89, "DD-r²SCAN": 0.96, "HISS": 1.01, "r²SCAN": 0.72}, "phonon_energy_meV": {"HSE06": 58, "DD-r²SCAN": 63, "HISS": 65, "r²SCAN": 56}, "Huang_Rhys_factor": {"HSE06": 13.0, "DD-r²SCAN": 14.0, "HISS": 14.0, "r²SCAN": 11.0}}], "electron_capture": {"reaction": "Hf_Si–v_Si(0) + e⁻ → Hf_Si–v_Si(-1)", "centre": "neutral", "energy_released_eV": {"HSE06": 4.28, "DD-r²SCAN": 4.83, "HISS": 4.58, "r²SCAN": 4.05}, "barrier_rests_on_an_extended_curve_in": "HSE06, DD-r²SCAN, HISS and r²SCAN", "barrier_on_the_curves_eV": {"HSE06": "over 2.5", "DD-r²SCAN": "over 2.5", "HISS": "over 2.5", "r²SCAN": "over 2.5"}, "Marcus's_barrier_eV": {"HSE06": "over 2.5", "DD-r²SCAN": "over 2.5", "HISS": "over 2.5", "r²SCAN": "over 2.5"}, "emitted_light_eV": {"HSE06": 3.39, "DD-r²SCAN": 3.86, "HISS": 3.58, "r²SCAN": 3.34}, "its_width_at_0_K_eV": {"HSE06": 0.58, "DD-r²SCAN": 0.62, "HISS": 0.64, "r²SCAN": 0.51}, "absorbed_light_that_frees_the_carrier_eV": {"HSE06": 5.11, "DD-r²SCAN": 5.75, "HISS": 5.55, "r²SCAN": 4.68}, "doubts_on_the_cross_section": "In HSE06 the capture releases over three times its relaxation energy, where one vibration gives far too little, and other routes usually take over. The coupling along the line is very weak, as it is where symmetry forbids it, so other vibrations, or a band just past the edge, may carry the capture.", "direct_multiphonon_cross_section_at_300_K_cm²": {"HSE06": "under 1e-24", "DD-r²SCAN": "under 1e-24", "HISS": "under 1e-24", "r²SCAN": "under 1e-24"}, "in_HSE06": {"coupling_eV_per_u½Å": 0.0036, "coupling_taken_at": "Hf_Si–v_Si(-1)", "Sommerfeld_factor_at_300_K": 1.0}}, "hole_capture": {"reaction": "Hf_Si–v_Si(-1) + h⁺ → Hf_Si–v_Si(0)", "centre": "attractive", "energy_released_eV": {"HSE06": 1.49, "DD-r²SCAN": 2.13, "HISS": 2.04, "r²SCAN": 0.93}, "barrier_rests_on_an_extended_curve_in": "HSE06, DD-r²SCAN, HISS and r²SCAN", "barrier_on_the_curves_eV": {"r²SCAN": 0.06}, "Marcus's_barrier_eV": {"HSE06": 0.12, "DD-r²SCAN": 0.37, "HISS": 0.28, "r²SCAN": 0.03}, "emitted_light_eV": {"HSE06": 0.66, "DD-r²SCAN": 1.2, "HISS": 1.07, "r²SCAN": 0.31}, "its_width_at_0_K_eV": {"DD-r²SCAN": 0.61, "HISS": 0.63}, "absorbed_light_that_frees_the_carrier_eV": {"HSE06": 2.38, "DD-r²SCAN": 3.09, "HISS": 3.05, "r²SCAN": 1.65}, "doubts_on_the_cross_section": "A value over 4.2e-14 cm² passes what s-wave scattering allows at 300 K, so it only shows that the capture is very fast.", "direct_multiphonon_cross_section_at_300_K_cm²": {"HSE06": 1.8e-14, "DD-r²SCAN": 2.7e-16, "HISS": 1.1e-15, "r²SCAN": 1.1e-13}, "its_range_among_the_hybrids_in_decades": 1.8, "in_HSE06": {"coupling_eV_per_u½Å": 0.054, "coupling_taken_at": "Hf_Si–v_Si(0)", "Sommerfeld_factor_at_300_K": 21.0, "coefficient_at_300_K_cm³_per_s": 2.1e-07, "cross_section_cm²": {"150 K": 2.9e-14, "450 K": 1.6e-14}, "its_activation_energy_near_300_K_eV": -0.01}}, "agreement_between_methods": {"the_level_lies": {"in the gap's lower half": "HSE06, DD-r²SCAN, HISS and r²SCAN"}, "the_lower_barrier_on_the_curves_is": {"the hole's": "HSE06, DD-r²SCAN, HISS and r²SCAN"}, "the_electron's_capture_is": {"inverted": "HSE06, DD-r²SCAN, HISS and r²SCAN"}, "the_hole's_capture_is": {"inverted": "HSE06, DD-r²SCAN, HISS and r²SCAN"}, "range_of_λ_among_the_hybrids_as_percent_of_its_mean": 14}, "atoms_in_HSE06": {"orbital_that_takes_the_carrier": "By Löwdin's projections at x = 0.5 and one k-point, which can make like atoms differ, it has 67% on N3 (mostly p), and 3% on the half of the atoms that is furthest from the defect.", "bonds_and_near_distances_that_change_most_Å_from_0_to_-1": ["Si2–N3 1.726 → 1.633", "Si3–N3 1.714 → 1.623", "N8–Hf1 2.950 → 2.888", "N4–N2 3.127 → 3.168", "N12–Si2 1.732 → 1.770", "Si2–N11 1.736 → 1.773", "N8–Si3 1.732 → 1.767", "N1–N3 2.954 → 2.931", "N1–N4 2.770 → 2.791"], "shortest_distances_between_a_vacancy's_neighbours_Å": ["N–N 1.36 → 1.36 (2.81 in the perfect crystal)", "N–N 2.77 → 2.79 (2.81 in the perfect crystal)", "N–N 2.95 → 2.93 (2.78 in the perfect crystal)", "N–N 3.04 → 3.04 (2.84 in the perfect crystal)", "N–N 3.08 → 3.07 (2.84 in the perfect crystal)", "N–N 3.13 → 3.17 (2.91 in the perfect crystal)"], "columns": "atom | place at x = 0, in Å from the defect's middle | move to x = 1, in Å | moments at x = 0 and 1, in μB | Bader charges likewise", "nearest_atoms": ["Hf1 | 0.11 -0.79 1.12 | 0.04 0.04 -0.01 | 0.05 0.04 | 2.52 2.52", "N1 | -0.43 0.06 -0.87 | -0.01 0.01 -0.01 | 0.42 0.43 | -1.02 -1.02", "N2 | -0.80 1.13 -1.61 | -0.01 0.00 -0.02 | 0.33 0.31 | -1.28 -1.29", "N3 | 1.74 1.92 -0.14 | -0.03 -0.02 0.02 | 0.69 0.02 | -1.69 -2.30", "Si1 | 0.19 -1.40 -1.84 | 0.00 0.01 0.00 | 0.03 0.03 | 3.13 3.12", "N4 | -0.82 1.43 1.50 | -0.01 -0.01 0.03 | 0.01 0.00 | -2.27 -2.27", "N5 | 0.33 -0.35 3.03 | 0.00 0.00 0.01 | 0.00 0.00 | -2.17 -2.17", "N6 | -1.22 -2.34 1.29 | 0.02 0.02 -0.01 | 0.00 0.00 | -2.19 -2.21", "N7 | 1.62 -2.38 1.26 | 0.01 -0.01 0.00 | 0.00 0.00 | -2.24 -2.24", "N8 | 2.96 -0.06 1.31 | -0.01 -0.01 0.01 | 0.02 0.00 | -2.38 -2.39", "Si2 | 1.87 3.65 -0.10 | -0.01 -0.11 0.00 | 0.05 0.00 | 3.19 3.18", "Si3 | 3.10 0.89 -0.13 | -0.09 0.05 0.00 | 0.05 0.00 | 3.19 3.18", "N9 | 1.66 1.90 -2.97 | 0.00 0.00 -0.09 | 0.06 0.01 | -2.36 -2.39", "N10 | 1.67 1.97 2.78 | 0.00 0.00 0.09 | 0.04 0.00 | -2.37 -2.40", "N11 | 2.68 4.12 -1.56 | -0.01 0.00 0.00 | 0.02 0.00 | -2.38 -2.39", "N12 | 2.68 4.16 1.34 | -0.01 0.00 0.00 | 0.01 0.00 | -2.39 -2.40"]}, "curves_in_HSE06": {"columns": "x | Q in u½Å | the cell's energy in eV above its own minimum, of Hf_Si–v_Si(0) | of Hf_Si–v_Si(-1). Brackets mark a point that the curve leaves out, as one charge's electrons are changing their state there or before it, and a dash one that wasn't obtained.", "points": ["-2.16 | -2.96 | 2.576 | –", "-1.55 | -2.13 | 1.386 | –", "-1.00 | -1.37 | 0.590 | –", "-0.47 | -0.65 | 0.136 | (1.178)", "0.00 | 0.00 | 0.000 | 0.684", "0.25 | 0.34 | 0.039 | 0.397", "0.50 | 0.69 | 0.156 | 0.181", "0.75 | 1.03 | 0.351 | 0.046", "1.00 | 1.37 | 0.618 | 0.000", "1.44 | 1.97 | (1.183) | 0.150", "1.87 | 2.56 | (1.790) | 0.614", "2.29 | 3.14 | – | 1.415", "2.73 | 3.74 | – | 2.617"]}, "host_crystal": {"primitive_cell_Å": ["0.0000 0.0000 -2.9061", "3.8027 -6.5865 0.0000", "-7.6055 0.0000 0.0000"], "supercell_matrix": [[0, 2, 1], [0, 1, -1], [-4, -1, 0]], "nearest_image_Å": 13.2, "means_over_directions_in_r²SCAN": {"optical_permittivity": 4.02, "static_permittivity": 7.75, "mean_longitudinal_optical_phonon_meV": 130}, "masses_of_one_band_and_valley_in_HSE06": {"electron": {"density_of_states": 0.71, "harmonic_mean": 0.47}, "hole": {"density_of_states": 1.0, "harmonic_mean": 0.96}}}, "notes_on_the_results": {"notes_with_values_in_HSE06_unless_they_name_another_method": ["The search for starts, in HSE06 or r²SCAN, met a state well under its own lowest Hf_Si–v_Si(0), at this charge or another, in which the host had rearranged further or another defect had formed. That state wasn't taken as a start.", "In r²SCAN the carrier moves to other atoms on the way to the conduction band, and the curves follow it. Its first orbital might give a lower barrier."]}, "run_times": ["HSE06 relaxation and search for lower electronic states in our DFT code, 3 runs (167 atoms): 21 to 40 s each on one H100.", "HSE06 in our DFT code: both charges' relaxations, the points of both curves, and the searches for lower electronic states (167 atoms): 203 s on one H100.", "HSE06 relaxation of the perfect supercell, and band edges in the primitive cell, in our DFT code (168 atoms): 27 s on one H200.", "HSE06 electron–phonon couplings with the band edges in our DFT code (167 atoms): 130 s on one H100.", "DD-r²SCAN in our DFT code: both charges' relaxations, the points of both curves, and the searches for lower electronic states (167 atoms): 252 s on one H100.", "DD-r²SCAN relaxation of the perfect supercell, and band edges in the primitive cell, in our DFT code (168 atoms): 17 s on one H200.", "HISS in our DFT code: both charges' relaxations, the points of both curves, and the searches for lower electronic states (167 atoms): 260 s on one H100.", "HISS relaxation of the perfect supercell, and band edges in the primitive cell, in our DFT code (168 atoms): 37 s on one H200.", "r²SCAN in our DFT code: both charges' relaxations, the points of both curves, and the searches for lower electronic states (167 atoms): 737 s on 32 vCPUs (Intel Xeon 6975P-C).", "r²SCAN relaxation of the perfect supercell, and band edges in the primitive cell, in our DFT code (168 atoms): 12 s on 32 vCPUs (AMD EPYC)."]}